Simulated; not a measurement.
{"film": "Ni", "face": "Ni(111)", "precursor": "Ni(EtCp)2", "co_reactants": ["CH3CH(CH3)OH"], "abbreviations": {"EtCpH": "1-ethylcyclopentadiene, C7H10", "EtCp": "ethylcyclopentadienyl, C7H9"}, "about": "A calculated cycle of thermal atomic layer deposition (ALD), in growth on one face of the film itself, so it says nothing of nucleation on another material. Its values are calculated, and use a measurement only where they say so. The precursor and the process may never have been tried, and volatility wasn't calculated. * marks an adsorbed species, (g) a gas and (s) a solid. Formulas show which atoms are joined, and no multiple bonds.", "caveat": "In rev-vdW-DF2's tests of this slab with Cl, CO and an adatom, a finer k-mesh than the energies' moved an energy of adsorption by up to 0.01 eV (0.8%), a wider cell (where the site was the same) by 0.007 eV (0.4%), and more held layers by 0.01 eV (0.6%), where the percentages are of those energies' mean size. r²SCAN+rVV10 makes the clean slab a stronger magnet than rev-vdW-DF2 does (0.81 μB an atom against 0.65), and can stand apart on it: counted from CH₄ and H₂, it puts a C atom 0.48 eV higher, against at most 0.13 on the pure metals without spin.", "series": ["Thermal ALD on Ni(111) with CH3CH(CH3)OH, in which the metal's precursor changes", "Thermal ALD on Ni(111) from Ni(EtCp)2, in which the co-reactant changes", "Thermal ALD from Ni(EtCp)2 and CH3CH(CH3)OH, in which the film or its face changes"], "conditions": "Ni(EtCp)2 at 10 Pa for 2 s, then CH3CH(CH3)OH at 100 Pa for 10 s, each followed by 5 s in vacuum.", "method": {"slab": "The slab was cut from the crystal at rev-vdW-DF2's lattice (a = 3.497 Å), and is 6.1 Å thick, with its lowest 50% of atoms held. It's a magnet in rev-vdW-DF2, with up to 0.7 μB on an atom, and the learned potentials that proposed its structures take no spin.", "dft": "Plane-wave PAW DFT in our DFT code. Each adsorbed fragment and each step was calculated alone on a slab about 11 to 14 Å wide. Learned potentials proposed poses and paths, and rev-vdW-DF2 gave the structures and the adsorbates' harmonic vibrations. r²SCAN+rVV10, optB88-vdW and RPBE are single points on those. optB88-vdW is close kin to rev-vdW-DF2, so their agreement shows little. RPBE has no dispersion, and can leave a molecule unbound on those structures, which acts as a false barrier to its landing, so its kinetics means little for bulky precursors.", "network": "The steps were listed by rule: the loss of each ligand, the scissions of small fragments, chosen transfers of H and of ligands, and the ways to volatile products. A step outside that list may be faster. A metal complex or silane that any of our cycles doses is taken only in the pose in which it lands, even where a step makes it on the face. Some have a form that is lower by 0.2 to about 2 eV, so such a step can be far too slow. A larger ligand breaks down only by the one or two routes that a rough search with the learned potential PET-MAD found easiest, and takes H in one order. That choice matters: for one Ru precursor, adding other cycles' carbon fragments cut the growth 7 to 600 times, and the precursor's own deposition thousands of times.", "rates": "Harmonic transition-state theory, on the adsorbates' own modes less a saddle's lowest, with those under 50 cm⁻¹ raised to that, and ideal gases with their full entropy. There's no tunnelling, and equivalent paths count once. Diffusion and a molecule's landing in its adsorbed state are assumed to have no barrier. An atom joins or leaves a solid, with no barrier, as a bare adatom. On a flat face a lone one usually lies well above the solid, so the last ligand may leave more easily at a real step or island. A metal atom can also do so with one of the face's O, as at a kink, and in a further run with one halogen. Either can give etching, which may or may not be real. Where DFT's layers of a compound film's own elements, or of Al or Zn, gather into islands, atoms also pass straight between those and the solids, which can speed etching as well as growth, though a step's values are a lone adatom's. Other atoms first have to leave theirs.", "simulation": "Our own mean-field rate equations, with 15 sites a nm² and nothing fitted to measurements, ran from the clean face for up to 100 cycles. Residues can go on building up for thousands, so even a growth that isn't marked as still changing may later fall, or stop. By-products never return, one with a metal, Si or B but no C or H leaves no faster than its vapour pressure in that functional allows (where it isn't also a reactant, and the calculated solids and 100 Pa of O2 can make it up; RPBE's is often many powers of ten above the others', and can give false etching), and the face keeps its structure. In a cycle, residues stay on top and block the face, and a solid that their chemical potentials favour is only noted. The precursor was also run by itself, on the steps that all its cycles on this face share, and once more with its metal's carbides, nitrides, oxides and phosphides free to grow and one atomic layer of the film within reach. Any carbon of its own can also become graphite, with no barrier, in a third such run, and in no other. In those three its own O, and its N except on a nitride, are crowded as its other fragments are. No other solid has a surface of its own, so the model can miss the growth of an oxide that ends a real window. The cycles ended sooner only where they repeated exactly, or were very slow to integrate. Any others are marked as still changing if their deposit varied by over 5% plus 0.005 atoms a nm² in the last 30, unless they swing. A swing's mean can depend on the time steps. Bare foreign adatoms that are under 1e-20 a site name no solid, unless the face also holds islands of them, or bare carbon chains.", "crowding": "A fragment's binding weakens as in DFT's layers of it, or of one with the same two or more atoms other than H, and steeply beyond the densest, which a small cell can make too sharp for a large ligand. Any other, and NH3, is raised by the layer's spreading pressure times its van der Waals footprint, and if it's volatile by at most its binding. Any attraction in DFT's layers is left out, unless single atoms gather into islands. A gas with a calculated vapour pressure counts as volatile above 1e-4 Pa, a sharp switch that can itself start or stop the growth. Only this cycle's own layers lend their curves, so another cycle on this face may crowd the same fragment differently. A molecule that may lie on top of the layer takes almost no room, so one that evaporates slowly can pile up past a layer. A metal complex's saddle is raised as its reactants are, and any other by the mean of its two sides. There are no hydrogen bonds between unlike species, so NH3 and H2O are hindered too much. In 5678 of our rev-vdW-DF2 calculations of a fragment or a saddle in a layer of another, made after this rule was chosen, the mean rise was 0.52 eV, and 0.80 eV by this rule, whose mean error was 0.50 eV (77% of the rises' mean size). 40% of those layers were of O, CO, Cl or F, and 75% on pure metals. A full layer can jam, since a step's products need their whole size in it, which can give a false lack of growth. Growth can be very sensitive to those sizes: making one residue 7% smaller cut one cycle's a hundredfold, and giving fragments that differ only in H their own sizes, in place of one, moved some onsets by over 200 K, in several functionals alike. The model also assumes that H crowds only H, that bare metal atoms crowd only each other, that a co-reactant's own O, N, halogen, Si, B, Al or Zn species crowd only each other (but for O beside a halide or oxide precursor), and that all the rest crowd each other. In DFT's layers those groups do crowd each other. The assumption stands in for a real layer's defects and for reactions on top of it, so the groups' amounts can add up to more than a real face holds. One further run has a single group. Where a layer was calculated in two cells, and its lone fragment binds more strongly in the wider one than in the narrower, that gain is left out, as is any smaller repulsion."}, "checks_against_measurements": ["This model missed our pass mark against published processes (70% of each outcome right, and temperatures within 50 K, better than guessing their median and 75% in order). So did an earlier version, whose cases guided its changes. It ran at its own doses, on flat faces, and is fitted to no case, but wasn't built blind to any. Growth counted, self-limited or not, at any temperature that the paper tried, unless one foreign solid stayed favoured. The figures are rev-vdW-DF2's. Its new cases are too few for a pass. Of 6 processes that grew the metal, it grew it in 3, but all of those are just old cases with one more dose. In 6 that grew an oxide or a nitride, it grew no metal, but nothing else either. For 7 precursors, its temperatures of decomposition were a mean 219 K from the published ones (42% of the absolute temperature; +162 K with its sign), or 120 K (23%; +40 K) if their carbon can become graphite, against 85 K for guessing their median. Many of the published ones are only upper bounds, and one is disputed. On the old cases, which are no test of the changes, it grew the metal in 19 of the 24 that did (RPBE in 4, and rev-vdW-DF2 in 2 if every adsorbate crowds every other), and wrongly in 3 of the 11 that didn't. It was off by 78 K (16%; +58 K) in 18 lowest reported temperatures of growth, against 47 K for guessing, and by 267 K (50%; +255 K) in 8 of decomposition, or 126 K (24%; +37 K) with graphite, against 86 K. Temperatures outside 50 to 650 °C count as those ends, and without graphite 9 of the 15 precursors didn't decompose below 650 °C. Most of the processes that grew the metal burn the ligands of Ru, Rh or Ir, and none confirms the model's growth from a chloride, or of a silicide or an aluminide.", "The model also missed our pass mark on published processes for Co, Cu, Ni, Pt, W and four nitrides, with no silicide or aluminide among them. They were listed beforehand, but the model was then changed after runs on closely related cycles, and a few weren't calculated. In rev-vdW-DF2 it grew the metal in 13 of 15 that did (7 if every adsorbate crowds every other, and 4 in RPBE), though two of those were only a Cu precursor's own decomposition. The count stayed at 13 until more of nitrogen's steps were added, which made it 14, but that came after these results had been seen, so the gain is no test. It grew the metal in just 2 of 12 more that had been set aside as poorer tests. It grew a conducting nitride in 2 of 10 that did, and only from 450 °C. Of 28 that gave an oxide, another nitride or nothing, it wrongly grew the conductor in 11 (4 with that crowding), and nothing in 14. With O₂ or O₃ as the only co-reactant, all 12 processes of Co, Cu, Ni and W really gave oxides, but it gave the metal in 7. It was off by a mean 122 K (23% of the absolute temperature; +89 K with its sign) in 11 lowest reported temperatures of growth, most of all on the nitrides, against 79 K for guessing their median. In 11 temperatures of decomposition, many only bounds and none on Cu or Ni, it was off by 264 K (51%; +264 K), or 135 K (26%; +84 K) with graphite, against 66 K. Those figures count as 650 °C the 2 that didn't grow below that, and the 7 that didn't decompose (1 with graphite).", "Against the tabulated enthalpies of 26 whole reactions of 12 precursors (halides, carbonyls and RuO₄), for each molecule of precursor, the mean absolute error was 1.57 eV (47% of the mean size) in rev-vdW-DF2, 1.59 (47%) in r²SCAN+rVV10, 1.94 (57%) in optB88-vdW and 1.76 (52%) in RPBE. Every one was too far uphill in every method, so the methods' spread doesn't show this error. VASP repeated three of them in all but RPBE, and was a further 0.05 to 0.36 eV uphill (2% to 13% of the error). In rev-vdW-DF2, 93 differences between them of over 0.3 eV (5.1 on average) were 15% off, and 95% had the right sign. So rev-vdW-DF2 missed our pass mark (0.5 eV and 15%). For 3 that burn two precursors' ligands, the mean absolute error was 5.53 eV (8.9% of the mean size) in rev-vdW-DF2, 4.46 (7.1%) in r²SCAN+rVV10, 5.67 (9.1%) in optB88-vdW and 4.88 (7.8%) in RPBE. So rev-vdW-DF2 missed our pass mark (the same).", "Against 15 barriers of small molecules on Ru, Rh, Ir and NiAl, derived from measurements (three are those of functionals that match molecular beams, one of them RPBE), the mean absolute error was 0.41 eV (46% of the mean size) in rev-vdW-DF2, 0.50 (55%) in r²SCAN+rVV10, 0.35 (39%) in optB88-vdW and 0.16 (18%) in RPBE. On average rev-vdW-DF2 put the 7 from the gas 0.56 eV (77%) too low, the 5 splittings on the surface 0.29 eV (31%) too low and the 3 recombinations 0.28 eV (22%) too high. In rev-vdW-DF2, 29 differences between them of over 0.2 eV (0.87 on average) were 58% off, and 86% had the right sign. So rev-vdW-DF2 missed our pass mark (0.2 eV and 25%, with differences under 50% off and 85% right in sign). RPBE met it. Trends between faces are barely tested. No measured case had a halogen, a precursor or a large ligand, or was on Mo or a silicide.", "Against 9 binding energies of H, O and small molecules on Ru, Rh and Ir, derived from measurements, the mean absolute error was 0.33 eV (29% of the mean size) in rev-vdW-DF2, 0.49 (43%) in r²SCAN+rVV10, 0.33 (29%) in optB88-vdW and 0.29 (25%) in RPBE. In rev-vdW-DF2, all of them were too strong. RPBE's error is mostly that of NH₃ and two alkanes, which it binds too weakly or not at all. In rev-vdW-DF2, 7 differences between them of over 0.2 eV (0.61 on average) were 25% off, and 100% had the right sign. So rev-vdW-DF2 missed our pass mark (0.2 eV and 25%, with differences under 50% off and 85% right in sign). Trends between faces are barely tested. No measured case had a halogen, a precursor or a large ligand, or was on Mo or a compound."], "this_network": {"fragments": 71, "steps": {"with a saddle": 96, "with an estimated top": 3}, "layers": 11}, "how_steps_are_given": "Each functional's list is the reaction energy and the barrier (electronic, in eV), and log10 of the rate constant per second at 200, 300 and 400 °C. All are for the bare face, and count from reactants that lie apart, so crowding changes them. A rate is the constant times each reactant's coverage, and a landing's is for one site at its dose's pressure. The bonds and the prefactor are rev-vdW-DF2's, and the prefactor goes with the electronic barrier at 300 °C. The lists of fastest steps rank only scissions, chosen transfers and desorption, and not additions or most other reverse steps, which may be faster.", "cycle": {"simulation": "rev-vdW-DF2's at 400 °C", "outcome": "no growth of Ni, with solid C favoured", "route": "A closed route for one unit of film, which doesn't run at any useful rate. It's pieced together from the commonest steps in any of that simulation's cycles, with a preference for taking up a co-reactant and for ordinary by-products.", "net": {"reaction": "Ni(EtCp)2(g) + 5 CH3CH(CH3)OH(g) → Ni(s) + 5 CH3C(CH3)O(g) + 7 C2H4(g)", "electronic energy, and free energy at 200, 300 and 400 °C with each gas at 1 bar, in eV": {"rev-vdW-DF2": [5.03, -0.75, -1.8, -2.85], "r²SCAN+rVV10": [5.97, 0.19, -0.86, -1.9], "optB88-vdW": [4.61, -1.17, -2.23, -3.27], "RPBE": [2.92, -2.87, -3.92, -4.96]}, "agreement": "The functionals agree on the sign at 300 °C, where they differ by up to 3.06 eV, or 139% of its mean size.", "by_other_methods": {"about": "Enthalpy at 298 K, partly from measurement. The gases and the solid's free atoms are in each method, in Gaussians, with rev-vdW-DF2's vibrations. The atoms condense by their elements' measured enthalpies of sublimation (CRC Handbook, 2000), and a compound forms from its elements in rev-vdW-DF2. It has no spin–orbit coupling, whose lowering of a heavy atom would put deposition further downhill. No rate or simulation uses it. Against the tabulated enthalpies of 12 reductions of gaseous halides and oxides by H₂, the mean absolute error was 0.46 eV (20% of the mean size) in ωB97M-V, 0.55 (23%) in ωB97M(2) and 0.35 (15%) in CCSD(T). So ωB97M-V missed our pass mark (0.5 eV and 15%). On the 26 reactions by which the slabs' methods were checked, the mean absolute error was 0.72 eV (21% of the mean size) in ωB97M-V, 0.85 (25%) in ωB97M(2) and 0.32 (9.4%) in CCSD(T). On the 3 that burn ligands, the mean absolute error was 1.68 eV (2.7% of the mean size) in ωB97M-V, 1.68 (2.7%) in ωB97M(2) and 0.32 (2.1%) in CCSD(T) (on the 1 that gave a value). No scored case had Rh or Ir. The double hybrid ωB97M(2) can break down on Ni and Co complexes: it gives 4.0 eV for Ni(CO)4 → Ni + 4 CO, over twice CCSD(T)'s 1.9. No scored case had Co.", "enthalpy_at_25_°C_eV": {"ωB97M-V": 4.48, "ωB97M(2)": 5.55}}}, "doses": [{"dose": "Ni(EtCp)2", "sum": "Ni(EtCp)2(g) + 10 CCHCHCHC* → Ni(s) + 10 CCHCCHC* + 7 C2H4(g)", "steps": [{"step": "Ni(EtCp)2(g) → Ni(EtCp)2*", "rev-vdW-DF2": [-2.01, 0.0, 3.7, 3.7, 3.6], "r²SCAN+rVV10": [-1.93, 0.0, 3.7, 3.7, 3.6], "optB88-vdW": [-2.01, 0.0, 3.7, 3.7, 3.6], "RPBE": [0.13, 0.13, -4.0, -3.6, -3.4]}, {"step": "Ni(EtCp)2* → Ni(cyclo[C(CHCH3)CHCHCHCH])(EtCp)* + H*", "rev-vdW-DF2": [-1.76, 0.45, 9.6, 10.2, 10.7], "r²SCAN+rVV10": [-1.85, 0.47, 9.5, 10.1, 10.6], "optB88-vdW": [-1.5, 0.59, 8.2, 9.1, 9.7], "RPBE": [-0.08, 0.79, 6.1, 7.3, 8.2], "bonds_at_the_saddle": "C–H 1.46 Å", "log10_prefactor": 14.2}, {"step": "Ni(cyclo[C(CHCH3)CHCHCHCH])(EtCp)* → Ni(EtCp)* + cyclo[C(CHCH3)CHCHCHCH]*", "rev-vdW-DF2": [-0.31, 8.8, 9.6, 10.2], "r²SCAN+rVV10": [-0.16, 0.47, 7.8, 8.8, 9.5], "optB88-vdW": [-0.51, 0.21, 10.7, 11.1, 11.5], "RPBE": [-1.31, 0.09, 11.9, 12.1, 12.3], "bonds_at_the_saddle": "Ni–C 2.59 Å", "log10_prefactor": 13.0}, {"step": "Ni(EtCp)* → Ni* + (EtCp)*", "note": "Its top is the highest of several saddles.", "rev-vdW-DF2": [0.25, 0.63, 6.3, 7.3, 8.1], "r²SCAN+rVV10": [0.35, 0.67, 5.9, 6.9, 7.7], "optB88-vdW": [0.36, 0.71, 5.4, 6.6, 7.4], "RPBE": [0.85, 1.39, -1.8, 0.6, 2.4], "bonds_at_the_saddle": "Ni–C 2.78 Å", "log10_prefactor": 12.9}, {"step": "(EtCp)* → cyclo[C(CHCH3)CHCHCHCH]* + H*", "rev-vdW-DF2": [-0.3, 0.35, 10.4, 10.8, 11.1], "r²SCAN+rVV10": [-0.27, 0.36, 10.3, 10.7, 11.0], "optB88-vdW": [-0.25, 0.43, 9.5, 10.1, 10.5], "RPBE": [0.04, 0.65, 7.2, 8.2, 8.8], "bonds_at_the_saddle": "C–H 1.45 Å", "log10_prefactor": 13.9}, {"step": "cyclo[C(CHCH3)CHCHCHCH]* → cyclo[C(CHCH2)CHCHCHCH]* + H*", "times": "2", "rev-vdW-DF2": [-0.19, 0.54, 8.6, 9.3, 9.9], "r²SCAN+rVV10": [0.45, 9.5, 10.1, 10.6], "optB88-vdW": [-0.06, 0.68, 7.0, 8.1, 8.8], "RPBE": [0.11, 0.76, 6.2, 7.4, 8.2], "bonds_at_the_saddle": "C–H 1.42 Å", "log10_prefactor": 14.1}, {"step": "cyclo[C(CHCH2)CHCHCHCH]* → cyclo[C(CHCH)CHCHCHCH]* + H*", "times": "2", "rev-vdW-DF2": [-0.01, 0.61, 7.6, 8.6, 9.3], "r²SCAN+rVV10": [-0.03, 0.65, 7.2, 8.2, 8.9], "optB88-vdW": [0.05, 0.68, 6.9, 8.0, 8.7], "RPBE": [0.09, 0.71, 6.6, 7.7, 8.5], "bonds_at_the_saddle": "C–H 1.73 Å", "log10_prefactor": 14.0}, {"step": "cyclo[C(CHCH)CHCHCHCH]* → cyclo[C(CHC)CHCHCHCH]* + H*", "times": "2", "rev-vdW-DF2": [-0.04, 0.58, 8.1, 9.0, 9.6], "r²SCAN+rVV10": [0.05, 0.62, 7.6, 8.6, 9.3], "optB88-vdW": [-0.01, 0.61, 7.7, 8.7, 9.4], "RPBE": [0.02, 0.64, 7.4, 8.4, 9.2], "bonds_at_the_saddle": "C–H 1.77 Å", "log10_prefactor": 14.1}, {"step": "cyclo[C(CHC)CHCHCHCH]* → CHCHCHCHCCHC*", "times": "2", "rev-vdW-DF2": [0.61, 0.86, 4.5, 6.0, 7.1], "r²SCAN+rVV10": [0.55, 0.95, 3.5, 5.2, 6.4], "optB88-vdW": [0.67, 0.94, 3.7, 5.4, 6.5], "RPBE": [0.71, 0.96, 3.5, 5.2, 6.4], "bonds_at_the_saddle": "C–C 2.02 Å", "log10_prefactor": 13.6}, {"step": "CHCHCHCHCCHC* → CCHCHCHCCHC* + H*", "times": "2", "rev-vdW-DF2": [-0.1, 0.5, 8.9, 9.7, 10.3], "r²SCAN+rVV10": [-0.09, 0.49, 8.9, 9.7, 10.3], "optB88-vdW": [-0.1, 0.52, 8.6, 9.5, 10.1], "RPBE": [-0.09, 0.53, 8.5, 9.4, 10.0], "bonds_at_the_saddle": "C–H 1.70 Å", "log10_prefactor": 14.1}, {"step": "CCHCHCHCCHC* → CCHCHCHC* + CHC*", "times": "2", "rev-vdW-DF2": [-0.25, 0.89, 4.8, 6.4, 7.5], "r²SCAN+rVV10": [-0.1, 1.02, 3.4, 5.2, 6.5], "optB88-vdW": [-0.3, 0.86, 5.1, 6.7, 7.7], "RPBE": [-0.55, 0.64, 7.4, 8.5, 9.3], "bonds_at_the_saddle": "C–C 1.98 Å", "log10_prefactor": 14.2}, {"step": "CCHCHCHC* → CCHCCHC* + H*", "times": "12", "rev-vdW-DF2": [0.67, 1.23, 1.3, 3.4, 4.8], "r²SCAN+rVV10": [0.57, 1.12, 2.5, 4.3, 5.6], "optB88-vdW": [0.84, 1.42, -0.7, 1.6, 3.3], "RPBE": [1.11, 1.68, -3.4, -0.6, 1.4], "bonds_at_the_saddle": "C–H 1.69 Å", "log10_prefactor": 14.2}, {"step": "CCHCCHC* → CCHC* + CHC*", "times": "2", "rev-vdW-DF2": [0.48, 1.47, -1.6, 1.1, 3.0], "r²SCAN+rVV10": [0.52, 1.54, -2.3, 0.5, 2.5], "optB88-vdW": [0.52, 1.48, -1.6, 1.1, 2.9], "RPBE": [0.51, 1.53, -2.2, 0.6, 2.6], "bonds_at_the_saddle": "C–C 2.15 Å", "log10_prefactor": 14.0}, {"step": "CCHC* → CHC* + C*", "times": "2", "rev-vdW-DF2": [0.23, 1.26, 0.3, 2.6, 4.2], "r²SCAN+rVV10": [0.21, 1.19, 1.1, 3.3, 4.8], "optB88-vdW": [0.25, 1.28, 0.1, 2.5, 4.1], "RPBE": [0.34, 1.33, -0.3, 2.1, 3.8], "bonds_at_the_saddle": "C–C 2.03 Å", "log10_prefactor": 13.8}, {"step": "2 C* → C2*", "rev-vdW-DF2": [-0.36, 1.11, 1.7, 3.7, 5.2], "r²SCAN+rVV10": [-0.66, 1.13, 1.5, 3.5, 5.0], "optB88-vdW": [-0.37, 1.12, 1.6, 3.6, 5.1], "RPBE": [-0.51, 1.05, 2.4, 4.3, 5.6], "bonds_at_the_saddle": "C–C 2.00 Å", "log10_prefactor": 13.5}, {"step": "C2* + H* → CHC*", "rev-vdW-DF2": [-0.51, 0.79, 5.5, 6.9, 7.9], "r²SCAN+rVV10": [-0.42, 0.86, 4.7, 6.3, 7.4], "optB88-vdW": [-0.53, 0.82, 5.1, 6.6, 7.6], "RPBE": [-0.57, 0.78, 5.6, 7.0, 7.9], "bonds_at_the_saddle": "C–H 1.46 Å", "log10_prefactor": 13.8}, {"step": "CHC* + H* → C2H2*", "times": "7", "rev-vdW-DF2": [-0.31, 0.82, 5.1, 6.6, 7.7], "r²SCAN+rVV10": [-0.29, 0.84, 4.9, 6.5, 7.6], "optB88-vdW": [-0.34, 0.83, 4.9, 6.5, 7.6], "RPBE": [-0.39, 0.85, 4.8, 6.3, 7.5], "bonds_at_the_saddle": "C–H 1.77 Å", "log10_prefactor": 13.8}, {"step": "C2H2* + H* → CH2CH*", "times": "7", "rev-vdW-DF2": [0.68, 0.93, 3.0, 4.7, 6.0], "r²SCAN+rVV10": [0.66, 0.91, 3.1, 4.8, 6.0], "optB88-vdW": [0.59, 0.93, 3.0, 4.7, 6.0], "RPBE": [0.53, 0.88, 3.4, 5.1, 6.3], "bonds_at_the_saddle": "C–H 1.27 Å", "log10_prefactor": 12.9}, {"step": "CH2CH* + H* → C2H4*", "times": "7", "rev-vdW-DF2": [-0.02, 0.58, 7.2, 8.3, 9.1], "r²SCAN+rVV10": [-0.04, 0.58, 7.2, 8.4, 9.1], "optB88-vdW": [-0.08, 0.58, 7.1, 8.3, 9.1], "RPBE": [-0.13, 0.57, 7.3, 8.4, 9.2], "bonds_at_the_saddle": "C–H 1.75 Å", "log10_prefactor": 13.4}, {"step": "C2H4* → C2H4(g)", "times": "7", "rev-vdW-DF2": [1.1, 1.1, 5.0, 7.0, 8.3], "r²SCAN+rVV10": [1.29, 1.29, 3.0, 5.3, 6.9], "optB88-vdW": [1.01, 1.01, 5.9, 7.8, 9.0], "RPBE": [0.24, 0.24, 13.0, 13.1, 13.1], "log10_prefactor": 16.7}, {"step": "Ni* → Ni(s)", "reaction_energy_eV": {"rev-vdW-DF2": -1.17, "r²SCAN+rVV10": -1.26, "optB88-vdW": -1.11, "RPBE": -1.05}}]}, {"dose": "CH3CH(CH3)OH", "sum": "5 CH3CH(CH3)OH(g) + 10 CCHCCHC* → 5 CH3C(CH3)O(g) + 10 CCHCHCHC*", "steps": [{"step": "CH3CH(CH3)OH(g) → CH3CH(CH3)OH*", "times": "5", "rev-vdW-DF2": [-0.72, 0.0, 5.0, 5.0, 4.9], "r²SCAN+rVV10": [-0.9, 0.0, 5.0, 5.0, 4.9], "optB88-vdW": [-0.81, 0.0, 5.0, 5.0, 4.9], "RPBE": [0.09, 0.09, -0.1, 0.3, 0.6]}, {"step": "CH3CH(CH3)OH* → CH3CH(CH3)O* + H*", "times": "5", "rev-vdW-DF2": [-0.68, 0.85, 5.9, 7.2, 8.1], "r²SCAN+rVV10": [-0.93, 0.76, 6.9, 8.0, 8.8], "optB88-vdW": [-0.66, 0.89, 5.5, 6.8, 7.8], "RPBE": [-0.32, 1.07, 3.6, 5.3, 6.5], "bonds_at_the_saddle": "O–H 1.26 Å", "log10_prefactor": 14.7}, {"step": "CH3CH(CH3)O* → CH3C(CH3)O* + H*", "times": "5", "rev-vdW-DF2": [0.26, 0.86, 5.7, 7.0, 7.9], "r²SCAN+rVV10": [0.39, 0.96, 4.6, 6.1, 7.2], "optB88-vdW": [0.34, 0.96, 4.7, 6.2, 7.2], "RPBE": [0.52, 1.05, 3.7, 5.3, 6.5], "bonds_at_the_saddle": "C–H 1.56 Å", "log10_prefactor": 14.6}, {"step": "CH3C(CH3)O* → CH3C(CH3)O(g)", "times": "5", "rev-vdW-DF2": [0.79, 0.79, 10.3, 11.7, 12.6], "r²SCAN+rVV10": [1.1, 1.1, 7.0, 9.0, 10.3], "optB88-vdW": [0.83, 0.83, 9.9, 11.3, 12.3], "RPBE": [-0.46, 0.0, 13.0, 13.1, 13.1], "log10_prefactor": 18.6}, {"step": "CCHCCHC* + H* → CCHCHCHC*", "times": "10", "rev-vdW-DF2": [-0.67, 0.56, 7.3, 8.4, 9.1], "r²SCAN+rVV10": [-0.57, 0.55, 7.4, 8.4, 9.2], "optB88-vdW": [-0.84, 0.58, 7.1, 8.2, 8.9], "RPBE": [-1.11, 0.56, 7.3, 8.3, 9.1], "bonds_at_the_saddle": "C–H 1.69 Å", "log10_prefactor": 13.3}]}]}, "competing_reactions": {"fastest_steps_of_each_reactant_and_ligand": {"Ni(EtCp)2*": [{"step": "Ni(EtCp)2* → Ni(cyclo[C(CHCH3)CHCHCHCH])(EtCp)* + H*", "values": "as above"}, {"step": "Ni(EtCp)2* + H* → Ni(EtCp)* + EtCpH*", "note": "Its top isn't a converged saddle, but is held where a learned potential's was.", "rev-vdW-DF2": [-1.13, 9.0, 9.7, 10.2], "r²SCAN+rVV10": [-1.09, 0.27, 10.2, 10.7, 11.0], "optB88-vdW": [-1.18, 0.39, 8.9, 9.6, 10.1], "RPBE": [-0.79, 0.63, 6.4, 7.5, 8.3], "log10_prefactor": 13.1}, {"step": "Ni(EtCp)2* → Ni(EtCp)* + (EtCp)*", "note": "Its top isn't a converged saddle, but is held where a learned potential's was.", "rev-vdW-DF2": [-1.78, 0.51, 7.3, 8.1, 8.7], "r²SCAN+rVV10": [-1.74, 0.47, 7.8, 8.5, 9.0], "optB88-vdW": [-1.75, 0.6, 6.3, 7.3, 8.0], "RPBE": [-1.42, 1.02, 1.9, 3.7, 4.9], "log10_prefactor": 12.6}, {"step": "Ni(EtCp)2* → Ni(EtCp)2(g)", "rev-vdW-DF2": [2.01, 2.01, -2.1, 1.6, 4.1], "r²SCAN+rVV10": [1.93, 1.93, -1.3, 2.2, 4.7], "optB88-vdW": [2.01, 2.01, -2.2, 1.5, 4.1], "RPBE": [-0.13, 0.0, 13.0, 13.1, 13.1], "log10_prefactor": 19.2}], "CH3CH(CH3)OH*": [{"step": "CH3CH(CH3)OH* → CH3CH(CH3)OH(g)", "rev-vdW-DF2": [0.72, 0.72, 9.5, 10.7, 11.5], "r²SCAN+rVV10": [0.9, 0.9, 7.6, 9.1, 10.1], "optB88-vdW": [0.81, 0.81, 8.6, 9.9, 10.8], "RPBE": [-0.09, 0.0, 13.0, 13.1, 13.1], "log10_prefactor": 17.0}, {"step": "CH3CH(CH3)OH* → CH3CH(CH3)O* + H*", "values": "as above"}, {"step": "CH3CH(CH3)OH* → CH3C(CH3)OH* + H*", "rev-vdW-DF2": [0.13, 0.91, 5.2, 6.6, 7.6], "r²SCAN+rVV10": [0.15, 1.09, 3.4, 5.1, 6.3], "optB88-vdW": [0.2, 0.99, 4.4, 5.9, 7.0], "RPBE": [0.59, 1.13, 2.9, 4.7, 6.0], "bonds_at_the_saddle": "C–H 1.73 Å", "log10_prefactor": 14.6}], "(EtCp)*": [{"step": "(EtCp)* → cyclo[C(CHCH3)CHCHCHCH]* + H*", "values": "as above"}]}, "the_precursor_alone": {"about": "One dose and purge of the precursor on the clean face at 400 °C, in rev-vdW-DF2's simulation.", "gases_given_off_less_taken_up_per_nm2": {"H2(g)": 8.6, "Ni(EtCp)2(g)": -1.8}, "left_on_each_nm2": {"CCHCHCHC*": 4.9, "CCHCCHC*": 0.082}, "one_of_its_routes": "Ni(EtCp)2(g) → Ni(s) + 14/5 CCHCHCHC* + 24/5 H2(g)", "steps": [{"step": "Ni(EtCp)2(g) → Ni(EtCp)2*", "values": "as above"}, {"step": "Ni(EtCp)2* → Ni(cyclo[C(CHCH3)CHCHCHCH])(EtCp)* + H*", "values": "as above"}, {"step": "Ni(cyclo[C(CHCH3)CHCHCHCH])(EtCp)* → Ni(EtCp)* + cyclo[C(CHCH3)CHCHCHCH]*", "values": "as above"}, {"step": "Ni(EtCp)* → Ni* + (EtCp)*", "values": "as above"}, {"step": "(EtCp)* → cyclo[C(CHCH3)CHCHCHCH]* + H*", "values": "as above"}, {"step": "cyclo[C(CHCH3)CHCHCHCH]* → cyclo[C(CHCH2)CHCHCHCH]* + H*", "times": "2", "values": "as above"}, {"step": "cyclo[C(CHCH2)CHCHCHCH]* → cyclo[C(CHCH)CHCHCHCH]* + H*", "times": "2", "values": "as above"}, {"step": "cyclo[C(CHCH)CHCHCHCH]* → cyclo[C(CHC)CHCHCHCH]* + H*", "times": "2", "values": "as above"}, {"step": "cyclo[C(CHC)CHCHCHCH]* → CHCHCHCHCCHC*", "times": "2", "values": "as above"}, {"step": "CHCHCHCHCCHC* → CCHCHCHCCHC* + H*", "times": "2", "values": "as above"}, {"step": "CCHCHCHCCHC* → CCHCHCHC* + CHC*", "times": "2", "values": "as above"}, {"step": "CHC* → CH* + C*", "times": "2/5", "rev-vdW-DF2": [0.44, 1.3, -0.6, 1.7, 3.4], "r²SCAN+rVV10": [0.66, 1.51, -2.8, -0.1, 1.8], "optB88-vdW": [0.42, 1.31, -0.7, 1.6, 3.3], "RPBE": [0.5, 1.35, -1.1, 1.3, 3.1], "bonds_at_the_saddle": "C–C 1.96 Å", "log10_prefactor": 13.2}, {"step": "CH* → C* + H*", "times": "2/5", "rev-vdW-DF2": [0.43, 1.3, 0.7, 3.0, 4.5], "r²SCAN+rVV10": [0.42, 1.27, 1.0, 3.2, 4.7], "optB88-vdW": [0.48, 1.36, 0.1, 2.5, 4.1], "RPBE": [0.58, 1.43, -0.7, 1.8, 3.5], "bonds_at_the_saddle": "C–H 1.73 Å", "log10_prefactor": 14.4}, {"step": "CHC* + C* → CCHC*", "times": "4/5", "rev-vdW-DF2": [-0.23, 1.04, 2.1, 4.0, 5.4], "r²SCAN+rVV10": [-0.21, 0.98, 2.7, 4.5, 5.8], "optB88-vdW": [-0.25, 1.03, 2.1, 4.1, 5.4], "RPBE": [-0.34, 0.99, 2.5, 4.4, 5.7], "bonds_at_the_saddle": "C–C 2.03 Å", "log10_prefactor": 13.1}, {"step": "CCHC* + CHC* → CCHCCHC*", "times": "4/5", "rev-vdW-DF2": [-0.48, 0.99, 2.5, 4.4, 5.7], "r²SCAN+rVV10": [-0.52, 1.02, 2.3, 4.2, 5.5], "optB88-vdW": [-0.52, 0.96, 2.9, 4.7, 6.0], "RPBE": [-0.51, 1.02, 2.2, 4.1, 5.5], "bonds_at_the_saddle": "C–C 2.15 Å", "log10_prefactor": 13.1}, {"step": "CCHCCHC* + H* → CCHCHCHC*", "times": "4/5", "values": "as above"}, {"step": "2 H* → H2*, with no saddle by assumption", "times": "24/5", "note": "Many starts of H2* fell apart as they relaxed on the learned potential PET-MAD, so the simulation lets it split and rejoin with no saddle, beside any path that has one. DFT didn't test that.", "reaction_energy_eV": {"rev-vdW-DF2": 0.82, "r²SCAN+rVV10": 0.85, "optB88-vdW": 0.79, "RPBE": 0.76}}, {"step": "H2* → H2(g)", "times": "24/5", "rev-vdW-DF2": [0.26, 0.26, 11.8, 12.2, 12.4], "r²SCAN+rVV10": [0.35, 0.35, 10.9, 11.4, 11.7], "optB88-vdW": [0.2, 0.2, 12.5, 12.7, 12.9], "RPBE": [0.0, 0.0, 13.0, 13.1, 13.1], "log10_prefactor": 14.4}, {"step": "Ni* → Ni(s)", "values": "as above"}]}, "by_thermodynamics": {"about": "Each reactant's most favourable overall reaction by itself or with the film, whatever its rate, among the calculated solids and this network's gases, by rev-vdW-DF2's free energy at 300 °C.", "Ni(EtCp)2": {"reaction": "Ni(EtCp)2(g) → Ni(s) + 19/2 C(s) + 9/2 CH4(g)", "electronic energy, and free energy at 200, 300 and 400 °C with each gas at 1 bar, in eV": {"rev-vdW-DF2": [-5.77, -7.82, -8.19, -8.54], "r²SCAN+rVV10": [-5.61, -7.66, -8.03, -8.39], "optB88-vdW": [-5.9, -7.95, -8.33, -8.68], "RPBE": [-4.84, -6.89, -7.26, -7.62]}, "agreement": "The functionals agree on the sign at 300 °C, where they differ by up to 1.07 eV, or 13% of its mean size."}, "CH3CH(CH3)OH": {"reaction": "CH3CH(CH3)OH(g) → 1/2 C(s) + 1/2 CO2(g) + 2 CH4(g)", "electronic energy, and free energy at 200, 300 and 400 °C with each gas at 1 bar, in eV": {"rev-vdW-DF2": [-0.65, -1.7, -1.89, -2.07], "r²SCAN+rVV10": [-0.63, -1.68, -1.87, -2.05], "optB88-vdW": [-0.7, -1.75, -1.94, -2.12], "RPBE": [-0.94, -1.99, -2.18, -2.36]}, "agreement": "The functionals agree on the sign at 300 °C, where they differ by up to 0.31 eV, or 16% of its mean size."}}, "decomposition_in_the_gas": {"method": "Single points in Gaussian bases in our DFT code, on PBE0-D3(BJ) structures, for the single steps that a search with the learned potential OrbMol-v2 found likeliest. Saddles have transition-state theory's rates, and bonds that break without one a ceiling, from rejoining at every collision. The rates are for 10 Pa of the vapour in 100 Pa of N2, and are forward ones alone, so less is lost where the products rejoin. Surfaces, chains and routes of several steps aren't counted, and can be far faster. Against 5 measured rates of silanes' and aluminium alkyls' eliminations at high pressure, the rates were off by a mean factor of 18.1 in ωB97M-V, 19.8 in PBE0-D3(BJ) and 86.0 in r²SCAN-D4. As free-energy barriers, in ωB97M-V, 8 differences between them of over 0.2 eV (0.68 on average) were 29% off, and 100% had the right sign. So ωB97M-V missed our pass mark (tenfold, with differences under 50% off and 85% right in sign). No transition metal's rate was checked, nor the slowing at low pressure. These rates aren't in the simulation.", "Ni(EtCp)2": {"fastest_at_400_°C": "Ni(EtCp)2 → NiH(EtCp) + cyclo[C(CHCH3)CHCHCHCH]", "log10 of a ceiling on the calculated channels' forward rate per second at 200, 300 and 400 °C": {"ωB97M-V": [-12.8, -8.1, -4.6], "PBE0-D3(BJ)": [-11.4, -7.0, -3.7], "r²SCAN-D4": [-8.5, -4.0, -0.8], "ωB97M(2)": [-11.2, -6.0, -2.4]}}, "CH3CH(CH3)OH": {"fastest_at_400_°C": "CH3CH(CH3)OH → CH3CHCH2 + H2O", "log10 of the calculated channels' forward rate per second at 200, 300 and 400 °C": {"ωB97M-V": [-16.1, -10.9, -7.3], "PBE0-D3(BJ)": [-15.7, -10.5, -6.9], "r²SCAN-D4": [-14.0, -9.2, -5.6], "ωB97M(2)": [-16.6, -11.3, -7.6], "CCSD(T)": [-16.9, -11.6, -7.8]}}}}, "simulated_growth": {"about": "Simulated every 25 °C. Growth is the metal's atoms a nm² in the last cycle, and counts from 0.15. It's unlimited, as in chemical vapour deposition, if it's over 30 or if a dose of the precursor by itself still deposits over a quarter as much after 200 to 1,900 s of it, on the shared steps, which lack any traps or routes that this cycle's add. That deposit may then still be changing, by tenfold or more. What one reactant deposits otherwise is named at about that share, and etching is a net loss of the metal. Such rates assume an endless supply of gas. Self-limited growth needn't be saturated, since the cycle may clear the residues that stop a reactant by itself. A window is where growth is self-limited, the metal's share of the deposit is within 9 at.% of the film's, the precursor doesn't go on depositing with its residues, and no foreign solid is named. One is named only if it's favoured at the end of every dose (in unlimited growth, of the precursor's), among the elements and the incomplete set of compounds, nearly all binary, that were calculated. The face also has to hold over one atom a nm² of each of its foreign elements, even if only in whole ligands, so a solid may be favoured within a window too. Of several, the one that gains most for each of its atoms is named, though another may be more stable. All four functionals put every checked deposition from a halide, a carbonyl or RuO4 too far uphill, by about half of its enthalpy's mean size, so a lack of growth, or etching, may be false even where they agree.", "doubt": "With no Hubbard U, rev-vdW-DF2 forms NiO from its elements with a static energy of -1.50 eV, 40% less in size than r²SCAN+rVV10's -2.51, so it may miss an oxide. The precursor's carbon has no sink in the model's main runs, so any that stays shuts the face, and limits the growth by assumption. A lack of deposition by the precursor alone, or a window's upper end, is therefore no sign that it's stable. In the other limit, if its carbon can also become graphite with no barrier, which may be too easy, the precursor alone first goes on depositing at 350 °C in rev-vdW-DF2. Only bare C atoms and chains become graphite, so any other fragments can jam the face, and delay that by over 100 K.", "rev-vdW-DF2": {"outcomes": {"50 to 650 °C": "no growth of Ni, with solid C favoured"}, "°C": [100, 150, 200, 250, 300, 350, 400], "Ni in a cycle": [0, 0, 0, 0, 0, 0, 0], "Ni from the precursor alone, with no sink for its carbon": [0, 0, 0, 0, 0, 0, 0], "Ni from the precursor alone, if its residues can form solids, and its carbon graphite, with no barrier": [0, 0, 0, 0, 0, 2.5, 3.4], "where_the_layer_swings_from_cycle_to_cycle_so_that_the_last_ones'_mean_is_given": "650 °C", "C left in broken ligands by its first dose": [21, 21, 20, 25, 25, 25, 25], "at_400_°C_where_the_cycles_give_no_growth": {"left_on_each_nm2": {"CCHCHCHC*": 4.8, "CCHCCHC*": 0.1, "CCHC(CHC)CHC*": 0.055}}}, "r²SCAN+rVV10": {"outcomes": {"50 to 650 °C": "no growth of Ni, with solid C favoured"}, "°C": [100, 150, 200, 250, 300, 350, 400], "Ni in a cycle": [0, 0, 0, 0, 0, 0, 0], "Ni from the precursor alone, with no sink for its carbon": [0, 0, 0, 0, 0, 0, 0], "Ni from the precursor alone, if its residues can form solids, and its carbon graphite, with no barrier": [0, 0, 0, 0, 0, 2.5, 4.6], "C left in broken ligands by its first dose": [21, 21, 21, 25, 25, 25, 24], "at_400_°C_where_the_cycles_give_no_growth": {"left_on_each_nm2": {"CCHCHCHC*": 4.5, "CCHCCHC*": 0.26, "CCHC(CHC)CHC*": 0.12}}}, "optB88-vdW": {"outcomes": {"50 to 650 °C": "no growth of Ni, with solid C favoured"}, "°C": [100, 150, 200, 250, 300, 350, 400], "Ni in a cycle": [0, 0, 0, 0, 0, 0, 0], "Ni from the precursor alone, with no sink for its carbon": [0, 0, 0, 0, 0, 0, 0], "Ni from the precursor alone, if its residues can form solids, and its carbon graphite, with no barrier": [0, 0, 0, 0, 0, 2.5, 2.8], "still_changing_in_the_last_cycle": "500 °C", "where_the_layer_swings_from_cycle_to_cycle_so_that_the_last_ones'_mean_is_given": "550 to 650 °C", "C left in broken ligands by its first dose": [21, 20, 19, 25, 25, 25, 25], "at_400_°C_where_the_cycles_give_no_growth": {"left_on_each_nm2": {"CCHCHCHC*": 4.9, "CCHCCHC*": 0.066}}}, "RPBE": {"outcomes": {"50 to 650 °C": "no growth of Ni"}, "°C": [100, 150, 200, 250, 300, 350, 400], "Ni in a cycle": [0, 0, 0, 0, 0, 0, 0], "Ni from the precursor alone, with no sink for its carbon": [0, 0, 0, 0, 0, 0, 0], "Ni from the precursor alone, if its residues can form solids, and its carbon graphite, with no barrier": [0, 0, 0, 0, 0, 0, 0], "C left in broken ligands by its first dose": [0, 0, 0, 0, 0, 0, 0], "at_400_°C_where_the_cycles_give_no_growth": {"left_on_each_nm2": {}, "most_limiting_step": "Ni(EtCp)2* → Ni(cyclo[C(CHCH3)CHCHCHCH])(EtCp)* + H*, in the dose and purge of Ni(EtCp)2. Its barrier on the bare face is 0.79 eV. Made ten times faster both ways, it raises the growth a few cycles later from 1.4e-07 to 1.5e-06, the most of 17 tried that pile up no residue. Over the last 20 of 200 more cycles the mean growth is 1.5e-06 with that haste, and 1.4e-07 without."}}, "rev-vdW-DF2, if every adsorbate crowds every other": {"50 to 650 °C": "no growth of Ni, with solid C favoured"}}, "one_simulated_cycle": {"about": "Cycle 100 of rev-vdW-DF2's simulation at 400 °C, on each nm². Only the largest amounts are given.", "doses": [{"dose": "Ni(EtCp)2", "gases_given_off_less_taken_up": {}, "left_after_its_purge": {"CCHCHCHC*": 4.8, "CCHCCHC*": 0.1, "CCHC(CHC)CHC*": 0.055}}, {"dose": "CH3CH(CH3)OH", "gases_given_off_less_taken_up": {}, "left_after_its_purge": {"CCHCHCHC*": 4.8, "CCHCCHC*": 0.1, "CCHC(CHC)CHC*": 0.055}}]}, "simulated_window_up_to_400_°C": {"rev-vdW-DF2": "none", "r²SCAN+rVV10": "none", "optB88-vdW": "none", "RPBE": "none", "agreement": "No functional has one.", "rev-vdW-DF2, if every adsorbate crowds every other": "none"}}